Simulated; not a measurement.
{"material": "amorphous Ge₃₇Sb₁₄Te₄₉", "nominal_atomic_percent": {"Ge": 37.0, "Sb": 14.0, "Te": 49.0}, "how_its_cells_were_made": "A learned potential (a NEP) cooled 6 melts of about 100 atoms (starting temperature 1200 K) at 0.7 to 2.1 K/ps, under 0.3 GPa, and another, PET-MAD, annealed them. VASP, in r²SCAN+rVV10 without spin, then relaxed each glass's atoms and volume at 0 K. The melts were cooled under a load, which was chosen to bring six trial glasses near their measured densities. So fast a quench leaves more disorder than a real glass has, and the composition may really crystallise or unmix.", "cell": "Number 4 of 6. One cell's values scatter about the glass's.", "atoms_in_the_cell": {"Ge": 37, "Sb": 14, "Te": 49}, "structure": {"method": "A learned potential's quench, last relaxed in r²SCAN+rVV10 by our DFT code.", "cubic_cell_side_angstrom": 14.601, "positions_angstrom": {"Ge": [[14.54, 4.94, 6.52], [4.05, 2.74, 14.41], [7.78, 10.01, 4.28], [5.13, 10.3, 13.85], [5.39, 4.96, 2.94], [7.2, 1.04, 6.99], [1.41, 4.26, 8.39], [7.44, 7.68, 3.43], [13.39, 12.32, 2.01], [12.84, 3.38, 1.54], [1.74, 9.71, 2.68], [6.87, 6.3, 14.14], [10.25, 10.3, 3.88], [3.14, 4.56, 4.16], [7.53, 2.77, 10.75], [1.21, 11.73, 6.18], [3.68, 3.24, 8.12], [9.27, 10.64, 7.69], [4.71, 6.66, 10.16], [13.45, 11.28, 9.39], [2.38, 14.2, 9.73], [12.65, 10.53, 12.8], [11.45, 7.33, 6.26], [11.84, 1.13, 1.89], [10.02, 14.01, 4.59], [3.19, 10.48, 10.29], [9.48, 1.42, 13.86], [4.57, 12.32, 3.09], [10.73, 8.11, 10.43], [1.66, 1.16, 5.92], [5.31, 5.07, 8.35], [4.78, 6.44, 12.68], [0.77, 0.6, 8.2], [9.23, 10.04, 13.86], [0.41, 3.88, 0.45], [7.73, 13.77, 1.67], [10.88, 10.54, 9.74]], "Sb": [[8.28, 6.94, 10.14], [0.21, 7.32, 5.28], [13.47, 7.59, 0.82], [13.17, 7.09, 9.68], [11.79, 8.12, 3.6], [6.77, 11.1, 6.54], [9.52, 4.61, 1.93], [1.44, 12.9, 12.0], [10.23, 14.45, 9.12], [0.56, 6.19, 13.5], [2.49, 8.15, 7.0], [7.28, 10.94, 10.36], [1.24, 14.47, 14.47], [4.17, 14.54, 14.2]], "Te": [[14.41, 2.81, 4.97], [3.36, 12.33, 8.17], [3.23, 8.53, 13.11], [12.02, 4.97, 7.53], [6.72, 10.9, 2.03], [10.69, 11.77, 1.75], [11.0, 11.74, 5.98], [13.71, 13.46, 7.34], [2.0, 6.4, 9.79], [5.01, 12.07, 11.71], [11.8, 4.66, 3.6], [9.98, 1.34, 6.65], [7.43, 14.13, 9.28], [2.38, 2.87, 1.94], [5.18, 7.47, 2.09], [13.35, 4.96, 11.77], [1.27, 6.94, 2.42], [4.08, 2.35, 5.64], [6.92, 13.52, 5.18], [4.69, 6.47, 6.17], [11.74, 14.49, 14.23], [9.43, 7.72, 1.69], [7.52, 5.27, 4.54], [4.3, 1.41, 9.86], [6.37, 3.81, 0.67], [8.46, 4.99, 12.23], [3.44, 9.96, 4.9], [14.47, 10.15, 0.19], [9.28, 1.65, 2.43], [14.03, 10.54, 3.98], [5.07, 8.99, 8.95], [3.24, 4.32, 12.47], [11.02, 8.13, 13.08], [5.21, 0.32, 2.23], [9.67, 11.94, 11.73], [12.76, 14.44, 3.95], [14.28, 2.6, 9.48], [7.76, 4.11, 8.31], [10.18, 2.05, 10.91], [3.24, 11.76, 0.71], [8.99, 8.06, 7.04], [11.27, 4.32, 14.31], [7.31, 8.78, 12.28], [13.36, 13.19, 11.39], [0.37, 2.16, 13.07], [13.22, 8.99, 7.33], [1.96, 13.69, 4.42], [14.43, 9.23, 11.19], [7.58, 14.1, 13.61]]}}, "density": {"method": "The volume that VASP's r²SCAN+rVV10 gave after the learned potential's quench.", "known_error": "It was about 4% under the measured density in 32 chalcogenide glasses and films.", "g_per_cm3": 5.68}, "thermal_conductivity": {"method": "Calculated by the harmonic theory of Allen and Feldman, in r²SCAN+rVV10 without spin, by our plane-wave PAW DFT code. That relaxed the cell's atoms again at its volume, to 0.003 eV/Å, and found its force constants by perturbation theory, at 300 eV and Γ. They were interpolated to 4×4×4 wavevectors. The long-ranged forces of the Born charges are left out in this cell, where the filled and empty levels at that k-point, which may be a defect's, lie within 0.5 eV, and the levels there are smeared by 0.05 eV. A mode's diffusivity sums its couplings to the others by the heat flux, and we gave that sum's delta function a Gaussian's standard deviation of 0.31 meV, which is four spacings of the lower half of the modes. The modes have Bose–Einstein statistics, and the structure is frozen at every temperature. Anharmonicity, the long free paths of sound waves, any electrons' heat and a film's interfaces are left out.", "known_error": "It usually reads low, and it failed its check on changes. For about 35 chalcogenide glasses and films at room temperature, it gave a median of about 0.75 of the measured value, and 0.6 to 1.15 for eight in ten. Most bulk selenides read about 0.7, as did Ge₂Sb₂Te₅, the best-measured film, while one laboratory's films and two Te-rich glasses mostly read high. It followed the changes among bulk Ge–Ga–Se glasses, but among like tellurides it did worse than assuming none. Other temperatures are unchecked, and many such glasses soften or crystallise below 600 K.", "at_300_k_w_per_m_k": 0.171, "along_x_y_and_z_at_300_k_w_per_m_k": [0.153, 0.183, 0.176], "by_temperature_w_per_m_k": {"100 K": 0.16, "150 K": 0.166, "200 K": 0.169, "250 K": 0.17, "300 K": 0.171, "400 K": 0.171, "500 K": 0.172, "600 K": 0.172}}, "notes_on_the_results": {"remarks": ["3 of the 6 melts showed Bragg peaks at first, and ended amorphous only when cooled again, faster."]}, "run_times": ["r²SCAN+rVV10 relaxation, perturbation theory and Allen–Feldman sums in our DFT code (100 atoms): 1,089 s on 16 vCPUs (AMD EPYC)."]}